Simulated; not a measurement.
{"formula": "Mn2Hf3S8", "space_group": "C2/m", "property": "lattice thermal conductivity", "of": {"temperature_K": 300}, "method": {"name": "the phonons' Boltzmann equation with three-phonon, four-phonon and isotope scattering but none by spins, and wave-like tunnelling between branches, on forces from r²SCAN", "program": "The DFT code, phono3py 4.13 and FourPhonon 1.3, with our own scripts for the force constants", "known_error": "In our test of r²SCAN near 300 K on 44 crystals that are bonded in three dimensions, it lay typically 13% above single crystals' measured values and 50% above polycrystals', and one in ten was off by a factor of 2. None of those was a metal or a magnet, or held hydrogen."}, "notes": ["The crystal is taken as perfectly ordered, and any mixing of its elements on one kind of site, as in a solid solution, would usually lower the conductivity, and greatly if their masses differ widely.", "The conductivity is a mean over directions, for the perfect lattice as it is at 0 K, whether or not that survives to this temperature.", "The force constants were fitted to the forces in 54 randomly displaced supercells, with Born charges found by perturbation theory with PBEsol+U, on the crystal as relaxed in that, with a U of 3.9 eV on Mn.", "The forces are those of the antiferromagnetic state that was calculated, at 0 K. Heat that the spins carry is left out, and so is their scattering of phonons. That scattering would lower the lattice's part, above all where the spins are disordered. In our test at 300 K, MnF₂, MnO and MnTe, and NiO and Fe₂O₃ with a U, came out at 0.7 to 1.4 times their measured conductivities, but Cr₂O₃ at 3.4 times.", "The strongest bonds set the cubic forces' share, which says little of a loosely held atom.", "The carriers' medians are weighted by the heat that each mode carries, and that of the free path needn't be the product of the other two. These medians follow whichever modes still carry the heat, so more scattering can raise them.", "Branches are counted from the lowest at each wavevector.", "The phonons' mesh has 630 wavevectors, and a listed mode's share of the heat is that of all its equivalent wavevectors together. The modes nearest Γ also stand for the longer waves that the mesh misses, so their shares, and those of the lowest frequencies, depend on the mesh.", "Tunnelling between branches is in the conductivity, and is left out of the shares of the heat and of the medians.", "An element's sites are numbered in the order in which the structure lists them.", "The heat capacity and the diffusivity too are the vibrations' alone.", "Wavevectors q are in the reciprocal axes of the conventional cell.", "The values leave out spin–orbit coupling.", "The remaining notes are on the crystal's structure and ground state.", "r²SCAN can choose the wrong magnetic order, or give one to a crystal that really has none."], "caution": "The crystal's structure or ground state is in some doubt; see the notes after the results.", "values": {"conductivity_W_per_m_K": 3.5, "conductivity_by_axis_W_per_m_K": {"a": 2.6, "b": 3.6, "c": 4.2}, "principal_conductivities_W_per_m_K": [2.4, 3.6, 4.6], "isotopically_pure_conductivity_W_per_m_K": 3.5, "conductivity_in_100_nm_grains_W_per_m_K": 2.0, "conductivity_by_axis_within_one_100_nm_grain_W_per_m_K": {"a": 1.4, "b": 2.3, "c": 2.4}, "frequency_below_which_heat_is_carried_in_100_nm_grains_cm-1": {"50%": 45, "90%": 135}, "percent_of_heat_by_the_lowest_three_branches_in_100_nm_grains": 71, "lattice_thermal_diffusivity_mm2_per_s": 2.0, "isochoric_heat_capacity_MJ_per_m3_K": 1.76, "heat_carriers": {"median_free_path_nm": 70, "median_speed_km_per_s": 2.3, "median_lifetime_ps": 24, "percent_of_heat_capacity_that_carries_half_the_heat": 0.41}, "frequency_below_which_heat_is_carried_cm-1": {"50%": 35, "90%": 101}, "percent_of_heat_by_frequency_cm-1": {"0 to 20": 16, "20 to 40": 42, "40 to 60": 24, "60 to 80": 5, "80 to 100": 3, "100 to 120": 3, "120 to 140": 2, "140 to 160": 1, "over 160": 4}, "percent_of_heat_by_branch": {"1": 24, "2": 30, "3": 29, "4": 1, "5": 1, "6": 3, "7 to 39": 12}, "modes_that_carry_the_most_heat": [{"branch": 3, "at": "q = (0, 1/7, 0)", "equivalent_wavevectors": 2, "frequency_cm-1": 32, "speed_km_per_s": 4.7, "lifetime_ps": 69, "percent_of_heat": 4.5}, {"branch": 3, "at": "q = (0, 0, 1/9)", "equivalent_wavevectors": 2, "frequency_cm-1": 29, "speed_km_per_s": 4.9, "lifetime_ps": 63, "percent_of_heat": 3.8}, {"branch": 3, "at": "q = (1/5, 0, 0)", "equivalent_wavevectors": 2, "frequency_cm-1": 24, "speed_km_per_s": 4.5, "lifetime_ps": 77, "percent_of_heat": 3.7}, {"branch": 1, "at": "q = (0, 0, 1/9)", "equivalent_wavevectors": 2, "frequency_cm-1": 13, "speed_km_per_s": 2.5, "lifetime_ps": 180, "percent_of_heat": 2.8}, {"branch": 3, "at": "q = (1/5, 1/7, −1/9)", "equivalent_wavevectors": 4, "frequency_cm-1": 41, "speed_km_per_s": 4.0, "lifetime_ps": 36, "percent_of_heat": 2.5}, {"branch": 2, "at": "q = (1/5, 0, −1/9)", "equivalent_wavevectors": 2, "frequency_cm-1": 17, "speed_km_per_s": 2.7, "lifetime_ps": 140, "percent_of_heat": 2.3}, {"branch": 2, "at": "q = (1/5, 1/7, 0)", "equivalent_wavevectors": 4, "frequency_cm-1": 24, "speed_km_per_s": 2.9, "lifetime_ps": 54, "percent_of_heat": 2.1}, {"branch": 3, "at": "q = (1/5, 0, −1/9)", "equivalent_wavevectors": 2, "frequency_cm-1": 29, "speed_km_per_s": 4.1, "lifetime_ps": 51, "percent_of_heat": 2.0}], "heat_capacity_weighted_anharmonic_linewidth_percent_of_frequency": 2.9, "cubic_forces_at_classical_thermal_displacements_percent_of_harmonic": 19, "four_phonon_percent_of_heat_carrying_phonons_scattering": 6, "tunnelling_percent_of_conductivity": 6}, "structure": {"cell": {"a": 12.002, "b": 7.289, "c": 6.407, "beta": 95.86}, "sites": [["Mn", "4i", 0.2822, 0, 0.9371], ["Hf", "2a", 0, 0, 0], ["Hf", "4h", 0, 0.254, 0.5], ["S", "4i", 0.1173, 0, 0.3493], ["S", "4i", 0.3813, 0, 0.6271], ["S", "8j", 0.1262, 0.2385, 0.851]], "relaxed_in": "r²SCAN", "starting_structure": "a calculated one from the Alexandria database"}, "ground_state": {"method": "r²SCAN", "program": "dft", "energy_above_hull_meV_per_atom": 40, "magnetic_order": "antiferromagnetic"}, "notes_on_the_results": {"notes": ["The direction of the lowest principal value lies 19° from a.", "The conductivity would be 6% higher without four-phonon scattering, and unchanged in the relaxation-time approximation.", "Our own correction for the longest sound waves, which phono3py's mesh samples poorly, gives 16% of the conductivity.", "The grains' walls are taken to scatter every phonon. The conductivity in grains includes 0.22 W/(m K) of tunnelling, which was calculated again with the walls' scattering added to the modes' widths. The values by axis within one grain include tunnelling.", "Tunnelling isn't calculated again for the mean values without four-phonon scattering and with one isotope of each element, but is held at 0.22 W/(m K).", "By the fitted force constants, the lowest optical mode at Γ is 66 cm⁻¹, moving the atoms mostly along a, with 91% of its kinetic energy on Hf (91% on Hf2); and the lowest mode of the waves that double the cell, at the zone-boundary point q = (1, 0, 0), is 33 cm⁻¹, moving the atoms mostly along c, with 67% of its kinetic energy on Hf (44% on Hf2 and 24% on Hf1), 23% on S and 10% on Mn. Under 40 cm⁻¹ the fit can be off by tens of cm⁻¹, and can hide a weak instability. A mode can be low because its atoms are heavy, so these shares needn't show which atom is held most loosely.", "A separate calculation of its harmonic spectrum, by frozen waves, found no imaginary mode at its own wavevectors.", "The remaining notes are on the crystal's structure and ground state.", "Without a U, the gap in r²SCAN of a compound with moments on an open d shell can be several times too narrow."]}, "run_times": {"this_property": ["Drawing of randomly displaced supercells: 2 s on 4 vCPUs (AMD EPYC).", "r²SCAN single point, 58 runs (spin-polarised): from 52 s (78 atoms, 6 k-points) to 5.0 min (130 atoms, 8 k-points) on 16 vCPUs (Intel Xeon), summing to 2.3 h.", "PBEsol+U single point (26 atoms, 16 k-points, spin-polarised): 44 s on 4 vCPUs (Intel Xeon).", "PBEsol+U single point, 2 runs (26 atoms, spin-polarised): 18 s (96 k-points) and 19 s (72 k-points) on 16 vCPUs.", "PBEsol+U relaxation (26 atoms, 36 k-points, spin-polarised, 6 steps): 36 s on 16 vCPUs (AMD EPYC).", "PBEsol+U single point with band energies, 2 runs (26 atoms, 72 k-points, spin-polarised): 17 s (bands at 5 k-points) and 46 s (bands at 95 k-points) on 16 vCPUs (AMD EPYC).", "PBEsol+U DFPT permittivity and Born charges with their ground state (26 atoms, 48 k-points, further k-points of its own for the field's response, spin-polarised): 8.6 min on 16 vCPUs (Intel Xeon).", "phono3py and FourPhonon, phonon Boltzmann transport with three-phonon scattering and randomly sampled four-phonon processes, after a fit of force constants to given forces (13 atoms, 630 three-phonon q-points): 5.3 min on 16 vCPUs (Intel Xeon).", "Together these used 41 vCPU-hours."]}}